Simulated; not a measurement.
{"formula": "Ca2PdGe", "space_group": "P2_1/m", "property": "band gap", "method": {"name": "HSE06, without phonons or spin–orbit coupling", "program": "dft", "known_error": "In our tests HSE06 closed several narrow gaps, of up to 0.3 eV, and an optical one of 0.75 eV. A zero can also be false where the real crystal has a lower symmetry."}, "structure": {"cell": {"a": 5.44, "b": 4.56, "c": 8.237, "beta": 102.69}, "sites": [["Ca", "2e", 0.2136, 0.25, 0.4348], ["Ca", "2e", 0.716, 0.25, 0.9213], ["Pd", "2e", 0.1731, 0.25, 0.7779], ["Ge", "2e", 0.6681, 0.25, 0.2745]], "relaxed_in": "r²SCAN", "starting_structure": "a calculated one from the Alexandria database"}, "values": {"band_gap_eV": 0.0}, "ground_state": {"method": "r²SCAN", "program": "dft", "energy_above_hull_meV_per_atom": 54, "band_gap_eV": 0.0, "magnetic_order": "none"}, "notes_on_the_results": {"notes": ["The valence and conduction bands overlap, by at least 0.30 eV."]}, "run_times": {"this_property": ["HSE06 single point with band energies (8 atoms, 80 k-points, bands at 12 k-points): 26 s on 16 vCPUs (AMD EPYC)."]}}